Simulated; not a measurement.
{"formula": "SrAgAl4", "space_group": "Cmcm", "property": "plasma frequency and Fermi velocity", "method": {"name": "r²SCAN", "program": "The DFT code and BoltzTraP2 26.3.1", "known_error": "In our tests on 28 metals, its plasma frequencies missed the measured ones by 13% in the median and were mostly too high, most of all in the magnets Fe and FeSn, at 1.7 and 2.6 times the measured."}, "notes": ["BoltzTraP2 interpolated the bands from 396 irreducible k-points. The sums over the Fermi surface are at 300 K, without spin–orbit coupling. The plasma frequency is Drude's, unscreened. All electrons are taken to have one mean free path λ, which isn't calculated. Correlations that make electrons heavier are left out."], "structure": {"cell": {"a": 4.356, "b": 16.109, "c": 7.015}, "sites": [["Sr", "4c", 0, 0.3795, 0.25], ["Ag", "4c", 0, 0.7281, 0.25], ["Al", "4a", 0, 0, 0], ["Al", "4c", 0, 0.5699, 0.25], ["Al", "8f", 0, 0.1759, 0.0592]], "relaxed_in": "r²SCAN", "starting_structure": "a calculated one from the Alexandria database"}, "values": {"plasma_frequency_eV": 4.26, "rms_fermi_velocity_1e5_m_per_s": 7.84, "resistivity_times_mean_free_path_1e-16_ohm_m2": 22.9, "lowest_plasma_frequency_eV": 3.44, "highest_plasma_frequency_eV": 5.35, "resistivity_times_mean_free_path_along_best_axis_1e-16_ohm_m2": 15.5, "resistivity_times_mean_free_path_along_worst_axis_1e-16_ohm_m2": 32.4}, "ground_state": {"method": "r²SCAN", "program": "dft", "energy_above_hull_meV_per_atom": 112, "magnetic_order": "none"}, "notes_on_the_results": {"notes": ["The plasma frequency is 5.35 eV along a, 3.73 along c and 3.44 along b, with a root mean square of 4.26. On their own k-mesh, these sums have 0.23 states per eV and atom at the Fermi level.", "The resistivity times λ is 15.5 × 10⁻¹⁶ Ω m² along a, 28.3 along c and 32.4 along b, with a harmonic mean of 22.9."]}, "run_times": {"this_property": ["r²SCAN single point with band energies, 5 runs (12 atoms, 200 k-points): from 9 s (bands at 159 k-points) to 21 s (bands at 396 k-points) on 16 vCPUs (Intel Xeon), summing to 78 s.", "BoltzTraP2, band interpolation and Boltzmann transport, 3 runs (12 atoms, 7 bands): from 6 s (80 irreducible k-points) to 8 s (159 irreducible k-points) on 4 vCPUs (AMD EPYC), summing to 21 s.", "Together these used 22 vCPU-minutes."]}}